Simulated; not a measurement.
{"formula": "Tl3Mn2Br3Cl4", "space_group": "Immm", "property": "band gap", "method": {"name": "HSE06, without phonons or spin–orbit coupling, but for the values that name the coupling", "program": "dft", "known_error": "In our tests on 44 magnetic insulators of 3d metals, HSE06 missed the measured gap, mostly an edge of absorption, by 0.7 eV on average, and was usually too wide."}, "notes": ["Whether the gap is direct is judged in the zone of the magnetic cell, which is twice as large as the crystal's primitive cell and folds its bands.", "Excitations within a partly filled d shell can absorb light far below this gap.", "That is with the moments along c, and is only an estimate, since a magnet's band edges may be other states in the two methods.", "The remaining notes are on the crystal's structure and ground state.", "r²SCAN+U+rVV10 can choose the wrong magnetic order, or give one to a crystal that really has none."], "structure": {"cell": {"a": 4.944, "b": 5.278, "c": 26.233}, "sites": [["Tl", "2a", 0, 0, 0], ["Tl", "4i", 0, 0, 0.1835], ["Mn", "4i", 0, 0, 0.3955], ["Br", "2c", 0.5, 0.5, 0], ["Br", "4j", 0.5, 0, 0.0966], ["Cl", "4i", 0, 0, 0.3019], ["Cl", "4j", 0.5, 0, 0.3995]], "relaxed_in": "r²SCAN+U+rVV10 (U = 1.7 eV on Mn)", "starting_structure": "a calculated one from the Alexandria database"}, "values": {"band_gap_eV": 4.22, "gap_type": "indirect", "least_direct_gap_eV": 4.36, "band_gap_with_spin_orbit_eV": 3.9, "sizes_of_the_largest_moments_within_atomic_spheres_μB": {"Mn": 4.4}}, "ground_state": {"method": "r²SCAN+U+rVV10", "program": "dft", "energy_above_hull_meV_per_atom": 49, "band_gap_eV": 3.6, "band_gap_with_spin_orbit_eV": 3.29, "magnetic_order": "antiferromagnetic"}, "notes_on_the_results": {"notes": ["The gap with spin–orbit coupling is HSE06's, less the 0.32 eV that the coupling takes from the gap in r²SCAN+U+rVV10 on this structure."]}, "run_times": {"this_property": ["HSE06 single point with band energies (24 atoms, 10 k-points, bands at 8 k-points, spin-polarised): 72 s on 32 vCPUs (Intel Xeon)."]}}